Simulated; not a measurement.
{"formula": "Cs6Ho21Te34Cl", "space_group": "C2/m", "property": "Bader charges", "method": {"name": "r²SCAN+rVV10, with Bader's analysis of the density", "program": "our DFT code", "known_error": "In our tests on ten compounds of lanthanides with 4f in the core, our DFT code's charge on the lanthanide was 0.03 to 0.08 e higher than VASP's, and no other element's differed by more."}, "notes": ["Sites are numbered by element in the order of the structure's list, and are given only where an element's atoms differ by 0.05 e or more.", "A Bader charge is not an oxidation state: in a salt it's usually smaller, and in an alloy it also counts how the atoms share the space.", "Our own script averages the atoms' charges, and gives any maximum of the density on a bond between two like atoms of a non-metal or metalloid to those atoms.", "The values leave out spin–orbit coupling.", "The remaining notes are on the crystal's structure and ground state.", "Ho is calculated as trivalent, with its 4f electrons held in the core, so their moment and levels are left out. Its PAW file is pslibrary's, regenerated with an added f projector that was set by agreement with VASP.", "The ground state leaves out spin–orbit coupling, which may narrow its gap.", "Without spin–orbit coupling, a narrow gap in r²SCAN+rVV10 of a compound of Sb, Te, Hg or Tl can be too wide as well as too narrow."], "values": {"mean_charges_e": {"Cs": 0.82, "Ho": 1.77, "Te": -1.21, "Cl": -0.87}, "charges_of_unlike_sites_e": {"Te1": -1.27, "Te2": -1.21, "Te3": -1.21, "Te4": -1.22, "Te5": -1.22, "Te6": -1.22, "Te7": -1.21, "Te8": -1.23, "Te9": -1.16, "Te10": -1.22}, "mean_basin_volumes_Å3": {"Cs": 42.5, "Ho": 17.1, "Te": 46.4, "Cl": 43.2}}, "structure": {"cell": {"a": 18.751, "b": 21.466, "c": 14.265, "beta": 128.63}, "sites": [["Cs", "4i", 0.2821, 0, 0.4264], ["Cs", "8j", 0.0755, 0.3827, 0.721], ["Ho", "2a", 0, 0, 0], ["Ho", "4g", 0, 0.1996, 0], ["Ho", "4g", 0, 0.4027, 0], ["Ho", "4h", 0, 0.1021, 0.5], ["Ho", "4i", 0.2558, 0, 0.7496], ["Ho", "8j", 0.1293, 0.2019, 0.3782], ["Ho", "8j", 0.1311, 0.1016, 0.8891], ["Ho", "8j", 0.2484, 0.2056, 0.7498], ["Te", "4i", 0.066, 0, 0.6906], ["Te", "4i", 0.1918, 0, 0.0715], ["Te", "4i", 0.4411, 0, 0.8092], ["Te", "8j", 0.0609, 0.099, 0.1891], ["Te", "8j", 0.0613, 0.1991, 0.6893], ["Te", "8j", 0.0641, 0.3007, 0.1882], ["Te", "8j", 0.1836, 0.3038, 0.5578], ["Te", "8j", 0.1869, 0.101, 0.5618], ["Te", "8j", 0.1871, 0.2008, 0.0623], ["Te", "8j", 0.1872, 0.3997, 0.0652], ["Cl", "2d", 0, 0.5, 0.5]], "relaxed_in": "r²SCAN+rVV10", "starting_structure": "a measured one from the Crystallography Open Database"}, "ground_state": {"method": "r²SCAN+rVV10", "program": "our DFT code", "energy_above_hull_meV_per_atom": 0, "magnetic_order_without_4f_moments": "none"}, "run_times": {"this_property": ["Our DFT code, r²SCAN+rVV10 single point with Bader charges (62 atoms, 3×3×3 k-mesh): 4.1 min on 16 vCPUs (Intel Xeon)."]}}